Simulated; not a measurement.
{"formula": "Sc6MnP2", "space_group": "P-62m", "property": "orbital make-up of the electronic states", "method": {"name": "r²SCAN, with Löwdin's projections of the states", "program": "our DFT code", "known_error": "In our tests on 61 crystals, our DFT code and VASP agreed within 0.05 eV on a centre and 1 point on a share nine times in ten, but another choice of orbitals often changes a share by 10 to 60% of itself, and typically moves a centre by 0.1 eV, or by 0.3 for an early metal's d and 0.7 for a metal's p."}, "notes": ["Our DFT code projects the states on free atoms' orbitals, made orthogonal by Löwdin's method, and our own script averages over energy, so counts and shares are approximate.", "A shell's centre is the mean energy of the middle 80% of its filled states, over all its element's atoms, and its marks are the means around their 10% and 90% points. Its count includes its share of the bonds, so a formally empty shell has one too.", "Energies are from the Fermi level, and states are counted down to −12 eV, or −17 for Sc 3d and P 3p. A shell may have gaps between its marks, so its centre is a mean and needn't be a level. Weight in a distant band can pull a mark far out, and the centre too.", "Densities of states are of both spins, and are converged to about 5%, except beside narrow peaks and in dips. Those at the Fermi level are averaged over about 0.1 eV, so beside a steep edge they take in its tail.", "The rest of the states lies in shells that aren't named, such as most elements' outer s, or in no orbital, as between the atoms. Most metals' empty p shells aren't projected on, so their neighbours' counts and shares take in part of that weight.", "The d shell of Sc is wide enough to take in part of the neighbours' states, so its weight in the filled states and at the Fermi level can be too high.", "The remaining notes are on the crystal's structure and ground state.", "r²SCAN can give a metal moments that are too large, or that the real one lacks, and can choose the wrong order."], "values": {"filled_shells": {"Sc 3d": {"electrons_per_atom": 1.9, "centre_eV": -1.79, "lower_mark_eV": -4.7, "upper_mark_eV": -0.4}, "Mn 3d": {"electrons_per_atom": 5.7, "centre_eV": -2.75, "lower_mark_eV": -3.2, "upper_mark_eV": -1.1}, "P 3p": {"electrons_per_atom": 4.2, "centre_eV": -3.8, "lower_mark_eV": -5.0, "upper_mark_eV": -2.3}}, "states_at_the_fermi_level_per_eV_per_atom": 0.45, "mean_states_per_eV_per_atom_in_ranges_from_the_fermi_level": {"−1.5 to 0 eV": 0.66, "−0.3 to 0 eV": 0.34, "0 to 0.3 eV": 0.65, "0 to 1.5 eV": 1.04}, "shares_at_the_fermi_level_percent": {"Sc 3d": 81, "Mn 3d": 7, "P 3p": 2, "the rest": 9}, "states_at_the_fermi_level_per_eV_per_atom_of_its_element": {"Sc 3d": 0.55, "Mn 3d": 0.3, "P 3p": 0.044}}, "structure": {"cell": {"a": 7.148, "c": 3.98}, "sites": [["Sc", "3f", 0.4143, 0, 0], ["Sc", "3g", 0.7494, 0, 0.5], ["Mn", "1a", 0, 0, 0], ["P", "2d", "1/3", "2/3", 0.5]], "relaxed_in": "r²SCAN", "starting_structure": "a calculated one from the Open Quantum Materials Database"}, "ground_state": {"method": "r²SCAN", "program": "our DFT code", "energy_above_hull_meV_per_atom": 22, "magnetic_order": "ferrimagnetic"}, "notes_on_the_results": {"notes": ["Within 1.5 eV of the Fermi level the density of states, per eV and atom and averaged over about 0.1 eV, is highest (1.53) at +0.55 eV. Within 1.5 eV of the Fermi level it is lowest (0.31) at −0.25 eV."]}, "run_times": {"this_property": ["Our DFT code, r²SCAN single point with density of states (9 atoms, 324 k-points, 2,057-point k-mesh for the density of states, spin-polarised): 48 s on 16 vCPUs (AMD EPYC)."]}}